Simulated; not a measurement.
{"formula": "BaFe(PO4)(OH)", "space_group": "P2_12_12_1", "property": "relaxed structure and formation energy", "method": {"name": "r²SCAN+U (U = 2.5 eV on Fe)", "program": "dft", "known_error": "On oxides and halides with a U in our tests, it missed measured formation enthalpies by 0.03 eV per atom and volumes by 1% on average. Its competing phases and elements may have used one too. Put on one zero, their energies agreed within 0.13 meV per atom in nine of ten, but about one magnetic run in fifty ended in another state."}, "notes": ["The hull is built from a list of measured and predicted phases of these elements, in the same method. Most of those were relaxed by a learned potential and then loosely by DFT, which in a few left the potential's cell as it was.", "The energies of the metals with a U, and of O₂, F₂ and Cl₂, each have a shift that is fitted to measured formation enthalpies.", "A label such as O1 counts that element's sites, in the structure's order.", "The formation energy is relative to bcc Ba, Fe's fitted energy, H₂ molecules, black P (measured enthalpies usually start from red P or else from white P, which lies higher) and O₂'s fitted energy.", "Its gap is called direct or indirect in the zone of the magnetic cell, which is twice as large as the crystal's primitive cell and folds its bands.", "In our tests on oxides, the gap in r²SCAN with a U missed measured ones by 0.5 eV on average, and was about as often too wide as too narrow.", "r²SCAN+U can choose the wrong magnetic order, or give one to a crystal that really has none."], "caution": "Some of these results are doubtful; see the notes after them.", "values": {"formation_energy_eV_per_atom": -2.426, "energy_above_hull_meV_per_atom": 7, "band_gap_eV": 3.51, "gap_is_direct": false, "least_direct_gap_eV": 3.53, "density_g_per_cm3": 4.56, "volume_Å3_per_atom": 12.34, "magnetic_order": "antiferromagnetic", "kind_of_order_is_decided_in_this_method": true, "net_moment_μB_per_formula_unit": 0.0, "dimensions_of_bonding": 3, "is_polar": false, "nearest_neighbours_Å": {"H–O": 0.96, "P–O": 1.54, "Fe–O": 1.96, "Ba–O": 2.68}, "neighbours": {"Ba": "10 O at 2.68 to 3.15 Å [1 more O at 3.42 Å]", "Fe": "5 O at 1.96 to 2.21 Å [distorted FeO₅ square pyramid]", "H": "1 O at 0.96 Å, facing 1 O at 2.08 Å (O–H···O 141°)", "P": "4 O (1 at 1.54 and 3 at 1.55 Å)", "O1": "1 H at 0.96 Å, 1 Fe at 1.96 Å and 3 Ba (1 at 2.68, 1 at 2.83 and 1 at 3.11 Å)", "O2": "1 P at 1.55 Å, 1 Fe at 1.98 Å (P–O–Fe 146°) and 1 Ba at 2.84 Å", "O3, O4 and O5": "1 P at 1.54 to 1.55 Å, 1 Fe at 2.16 to 2.21 Å (P–O–Fe 113 to 120°) and 2 Ba at 2.80 to 3.15 Å"}, "shortest_distances_of_other_pairs_Å": {"Ba–Fe": 3.66}, "lowest_mixture_of_other_formulas": [{"formula": "Ba3(PO4)2", "space_group": "R-3m", "share_of_atoms": 0.361, "formation_energy_eV_per_atom": -3.242, "structure_is_from": "the Materials Project"}, {"formula": "BaFe2(PO4)2", "space_group": "R-3", "share_of_atoms": 0.361, "formation_energy_eV_per_atom": -2.531, "structure_is_from": "the Materials Project"}, {"formula": "Fe(OH)2", "space_group": "P-3m1", "share_of_atoms": 0.278, "formation_energy_eV_per_atom": -1.252, "structure_is_from": "the Materials Project"}], "energy_above_that_mixture_meV_per_atom": 7}, "structure": {"cell": {"a": 5.291, "b": 8.756, "c": 9.589}, "sites": [["Ba", "4a", 0.0154, 0.2516, 0.1993], ["Fe", "4a", 0.0234, 0.4629, 0.586], ["H", "4a", 0.0209, 0.2602, 0.858], ["P", "4a", 0.0109, 0.0779, 0.5906], ["O", "4a", -0.0448, 0.6821, 0.5723], ["O", "4a", 0.0494, 0.7462, 0.8721], ["O", "4a", 0.0717, 0.5446, 0.0612], ["O", "4a", 0.1414, 0.479, 0.8065], ["O", "4a", 0.2028, 0.952, 0.1078]], "relaxed_in": "r²SCAN+U (U = 2.5 eV on Fe)", "before_relaxation": {"source": "a calculated one from the Materials Project", "space_group": "P2_12_12_1", "cell": {"a": 5.105, "b": 8.951, "c": 10.087}, "sites": [["Ba", "4a", 0.0353, 0.2336, 0.2185], ["Fe", "4a", 0.0275, 0.4645, 0.5777], ["H", "4a", 0.1401, 0.2397, 0.959], ["P", "4a", 0.0225, 0.0785, 0.5959], ["O", "4a", 0.0243, 0.6869, 0.5586], ["O", "4a", 0.0422, 0.747, 0.8797], ["O", "4a", 0.0544, 0.5362, 0.0497], ["O", "4a", 0.129, 0.4862, 0.7991], ["O", "4a", 0.1766, 0.9459, 0.1128]]}}, "notes_on_the_results": {"notes": ["DFT reaches this structure both by itself and after a learned potential has taken the relaxation's first steps. No distortion of lower symmetry was looked for, except any that an order of spins or orbitals brings, so the crystal may be unstable against one.", "Through its 10 O, Ba shares faces with 2 Ba and 1 Fe, edges with 2 Ba, 2 Fe and 1 P, and corners with 2 Ba, 3 Fe and 5 P. Through its 5 O, Fe shares a face with 1 Ba, edges with 2 Ba, and corners with 3 Ba and 4 P. Through its 4 O, P shares an edge with 1 Ba, and corners with 5 Ba and 4 Fe.", "Occupations of the d shells' natural orbitals, out of 1 for each spin, with U = 2.5 eV on Fe: Fe, majority 1.00 × 3, 0.99, 0.98 and minority 0.98, 0.13, 0.06, 0.05, 0.04.", "The electrons with a U may settle in several states, and this is the lowest that a search found in this cell."]}, "run_times": {"relaxation_and_ground_state": ["The learned potential PET-OMat, first guess at the structure, which DFT may not use (36 atoms): 16 s on 4 vCPUs (Intel Xeon).", "r²SCAN+U single point, 12 runs: from 29 s (36 atoms, 24 k-points, light settings) to 7.8 min (36 atoms, 96 k-points, spin-polarised) on 4 vCPUs, summing to 28 min.", "r²SCAN+U single point, 13 runs (spin-polarised): from 20 s (36 atoms, 24 k-points, light settings) to 1.8 min (72 atoms, 48 k-points) on 16 vCPUs (AMD EPYC), summing to 8.3 min.", "r²SCAN+U search for the lowest filling of the orbitals, 3 runs (spin-polarised, light settings): from 3.8 min to 6.2 min (both of those: 36 atoms, 8 k-points) on 4 vCPUs (Intel Xeon), summing to 16 min.", "r²SCAN+U relaxation (36 atoms, 24 k-points, spin-polarised, 14 steps): 83 s on 16 vCPUs (AMD EPYC).", "r²SCAN+U relaxation (36 atoms, 16 k-points, spin-polarised, 13 steps): 5.6 min on 4 vCPUs (Intel Xeon Platinum 8488C).", "r²SCAN+U single point with band energies, 2 runs (72 atoms, 48 k-points, spin-polarised): 8 s (bands at 16 k-points) and 11 s (bands at 59 k-points) on one H100 GPU.", "Together these used 5.9 vCPU-hours and 19 s of an H100."]}}